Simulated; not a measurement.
{"formula": "HgCr2S4", "space_group": "Fd-3m", "property": "relaxed structure and ground state", "method": {"name": "PBE+U (U = 2.8 eV on Cr)", "program": "dft", "in_general": "The crystal is relaxed with density functional theory in a plane-wave PAW code, using PBE+U, with spin. That is PBE, a GGA functional, with Dudarev's U of 2.4 eV on V, 2.8 eV on Cr, 3.9 eV on Mn, 3.5 eV on Fe, 3.32 eV on Co, 6.2 eV on Ni, 4.38 eV on Mo and 6.2 eV on W. DFT starts from a learned potential's guess (PET-MAD or PET-OMat) where that lies near the starting structure, and from the starting structure too where the guess goes far. A few collinear magnetic orders are tried wherever a moment survives, and the relaxation keeps the starting symmetry unless such an order, or an order of the orbitals, lowers it. All this is at 0 K, for perfectly ordered crystals, without zero-point energy, spin–orbit coupling or long-range dispersion forces. Each U acts on the metal's d orbitals, made orthogonal to its neighbours' orbitals. The values are those that Wang et al. use (2021, Sci. Rep. 11, 15496), but we refitted V's, Cr's and Fe's to measured enthalpies, since theirs act on other orbitals and are too strong on these. With a U the d electrons can settle in several states, so the DFT code searches for the lowest within the cell. Where its orbitals have less symmetry than the crystal, the atoms are free to follow.", "caveats": ["The U was chosen for oxides and halides. In our tests with r²SCAN and its own U on 17 magnetic insulators of Cr to Ni with S, Se or Te, the gaps missed the measured ones by 0.6 eV on average with that U, and by 0.7 without. Those of Cr and Mn stayed too narrow, and those of FePS₃, La₂Co₂O₃Se₂ and NiS₂ became about 1 eV too wide. It also gave gaps of about 1.5 eV to NiS, which is probably a metal (Panda et al., arXiv:1311.7443), and to FeS as it relaxed from NiS's structure, though its real form has 0.04 (quoted by Ricci and Bousquet, arXiv:1511.01327).", "The reference energies of O₂, F₂, Cl₂ and each metal with a U, and most values of U, were fitted to measured formation enthalpies, which may have included this crystal's."]}, "notes": ["The U was chosen for oxides and halides. In our tests with r²SCAN and its own U on 17 magnetic insulators of Cr to Ni with S, Se or Te, the gaps missed the measured ones by 0.6 eV on average with that U, and by 0.7 without. Those of Cr and Mn stayed too narrow, and those of FePS₃, La₂Co₂O₃Se₂ and NiS₂ became about 1 eV too wide. It also gave gaps of about 1.5 eV to NiS, which is probably a metal (Panda et al., arXiv:1311.7443), and to FeS as it relaxed from NiS's structure, though its real form has 0.04 (quoted by Ricci and Bousquet, arXiv:1511.01327)."], "caution": "Some of these results are doubtful; see the notes after them.", "values": {"volume_Å3_per_atom": 20.14, "density_g_per_cm3": 5.1, "formation_energy_eV_per_atom": -0.635, "band_gap_eV": 0.48, "least_direct_gap_eV": 0.63, "magnetic_order": "ferromagnetic", "net_spin_moment_μB_per_formula_unit": 6.0, "largest_atomic_spin_moment_μB": 2.95}, "structure": {"origin_choice": 2, "cell": {"a": 10.41}, "sites": [["Hg", "8a", 0.125, 0.125, 0.125], ["Cr", "16d", 0.5, 0.5, 0.5], ["S", "32e", 0.2662, 0.2662, 0.2662]], "relaxed_in": "PBE+U (U = 2.8 eV on Cr)", "starting_structure": "a calculated one from the Materials Project", "before_relaxation": {"space_group": "Fd-3m", "origin_choice": 2, "cell": {"a": 10.3}, "sites": [["Hg", "8a", 0.125, 0.125, 0.125], ["Cr", "16d", 0.5, 0.5, 0.5], ["S", "32e", 0.2659, 0.2659, 0.2659]]}}, "notes_on_the_results": {"notes": ["Relaxed HgCr₂S₄: space group Fd-3m, 14 atoms in the primitive cell, 20.14 Å³ per atom, 5.10 g/cm³", "Neighbours: Hg has 4 S at 2.55 Å [HgS₄ tetrahedron]. Cr has 6 S at 2.45 Å [CrS₆ octahedron, angles 82 to 98°]. S has 3 Cr at 2.45 Å and 1 Hg at 2.55 Å. The shortest Cr–Cr distance is 3.68 Å.", "Formation energy: −0.635 eV per atom, from solid Hg (space group R-3m), Cr's fitted energy and orthorhombic S₈ (space group Fddd).", "Magnetism: ferromagnetic, with a net moment of 6.00 μB per formula unit (μ₀M = 0.496 T). The moments within atomic spheres, whose radii are about 0.4 of each atom's shortest bond and so grow with it, are Cr 2.95, S −0.14 μB.", "This is the lowest state found from six collinear starts. On the structure relaxed from parallel spins, rougher runs with fewer k-points give the states these energies in meV per Cr, by the share of Cr–Cr pairs that are opposed: parallel, 0; 1/4 at 3.68 Å and half at 6.37 Å, +18.1; 1/3 at 3.68 Å and 2/3 at 6.37 Å, +23; 2/3 at 3.68 Å and 1/3 at 6.37 Å, +52. With each relaxed and with the full k-points, the best other state lies 18.0 meV per Cr higher. The gap depends on that small lead: on the k-points of the final runs in PBE+U, the opposed order at +18.0 meV per Cr has a gap about 0.5 eV wider than this one's. The list leaves out further states, from +60 up.", "Occupations of the d shells' natural orbitals, out of 1 for each spin, with U = 2.8 eV on Cr: Cr, majority 0.99 × 2, 0.98, 0.51 × 2 and minority 0.26 × 2, 0.06, 0.05 × 2.", "These electrons may settle in several states, and this is the lowest that a search found in this cell.", "Band gap (PBE+U): 0.48 eV, from the top of the valence bands at Γ in the majority spin to the bottom of the conduction bands at Γ in the other. The least direct gap within one spin is 0.63 eV, at Γ.", "The formation energy rests on energies that were fitted to oxides and halides. In our tests in r²SCAN+U such fitted energies missed the enthalpies of 11 chalcogenides and nitrides of Ti, Cr, Mn, Ce and uranium by 0.05 eV per atom on average, though none was a chalcogenide of Cr or Ce. Several other such compounds missed by 0.25 to 0.8, and crystals like those get no formation energy here."], "on_the_method": {"caveats": ["The formation energy rests on energies that were fitted to oxides and halides. In our tests in r²SCAN+U such fitted energies missed the enthalpies of 11 chalcogenides and nitrides of Ti, Cr, Mn, Ce and uranium by 0.05 eV per atom on average, though none was a chalcogenide of Cr or Ce."]}}, "run_times": {"this_calculation": ["PBE+U single point, 19 runs (spin-polarised): from 5 s (14 atoms, 16 k-points, light settings) to 42 s (14 atoms, 4×4×4 k-mesh) on 4 vCPUs (Intel Xeon), summing to 5.6 min.", "PBE+U single point (28 atoms, 64 k-points, spin-polarised): 11 s on 16 vCPUs (AMD EPYC).", "PBE+U search for the lowest filling of the orbitals, 2 runs (14 atoms, 2×2×2 k-mesh, spin-polarised, light settings): 5 to 7 s each on 4 vCPUs (Intel Xeon).", "PBE+U relaxation (14 atoms, 4×4×4 k-mesh, spin-polarised, 5 steps): 21 s on 4 vCPUs (Intel Xeon).", "PBE+U relaxation (28 atoms, 64 k-points, spin-polarised, 4 steps): 73 s on 16 vCPUs (Intel Xeon).", "PBE+U single point (14 atoms, 4×4×4 k-mesh, light settings): 6 s on 4 vCPUs (Intel Xeon).", "PBE+U single point with band energies, 2 runs (14 atoms, 128 k-points, spin-polarised): 9 s (bands at 2 k-points) and 18 s (bands at 32 k-points) on 4 vCPUs (Intel Xeon).", "Together these used 49 vCPU-minutes."]}}